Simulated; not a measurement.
{"formula": "Ca2ZrPt4Ga3", "space_group": "P-4m2", "property": "optical response and colour of a metal", "method": {"name": "r²SCAN", "program": "dft", "known_error": "In our tests on 21 metals, its reflectance near 633 nm missed the measured one by 4 percentage points in the median, but by 19 to 28 in copper, TiN and AuAl₂, and in an earlier test by 38 in VN."}, "notes": ["The spectrum is that of independent particles, without local fields or spin–orbit coupling. The free electrons' damping isn't calculated, but taken as 0.1 eV. The transitions between bands are smeared by 0.1 eV, and their lifetimes, which would smooth peaks and dips, are left out.", "A reflectance is a flat surface's at normal incidence, and the colour is that of its mirror reflection in daylight. They and ε are means over polarisations. The film is free-standing and has that mean ε, and the sunlight is AM1.5G. The sphere is far smaller than the wavelength, and a value for a range is a mean over photon energy.", "The lowest plasmon is taken as the first energy at which ε₁ rises through zero with an ε₂ under 2, or under 5 if that zero is sharp. The strongest peak of energy loss can lie far higher. Over 8 eV ε₁ often grazes zero, so the plasmon can be many eV wide, and another zero could have counted. Its energy hasn't been tested against measurement."], "structure": {"cell": {"a": 4.153, "c": 11.232}, "sites": [["Ca", "2g", 0, 0.5, 0.2644], ["Zr", "1a", 0, 0, 0], ["Pt", "1c", 0.5, 0.5, 0.5], ["Pt", "1d", 0, 0, 0.5], ["Pt", "2g", 0, 0.5, 0.8495], ["Ga", "1b", 0.5, 0.5, 0], ["Ga", "2g", 0, 0.5, 0.6287]], "relaxed_in": "r²SCAN", "starting_structure": "a calculated one from the Alexandria database"}, "values": {"unscreened_plasma_energy_of_free_electrons_eV": 2.82, "least_unscreened_plasma_energy_over_polarisations_eV": 1.9, "polarisation_of_plasmon_and_onset": "across c", "lowest_plasmon_eV": 13.38, "interband_onset_eV": null, "reflectance_percent": {"450 nm": 51, "550 nm": 54, "633 nm": 56, "650 nm": 57}, "permittivity_at_633_nm": {"ε1": -5.2, "ε2": 16}, "interband_ε2": {"0.5 eV": 72, "0.75 eV": 61, "1 eV": 32, "1.25 eV": 26, "1.5 eV": 29, "2 eV": 16, "3 eV": 8.7, "5 eV": 7.3}, "plasmonic_quality_−ε1/ε2_at_633_nm": 0.32, "colour_CIELAB": {"L*": 78, "a*": 1, "b*": 4, "C*": 4}, "sunlight_absorbed_by_an_opaque_piece_percent": 42, "daylight_through_a_10_nm_film_percent": 30, "width_of_hyperbolic_range_eV": 0.0, "absorption_of_a_small_sphere_in_water_um2_per_um3": {"400 to 700 nm": 21, "700 to 1350 nm": 5.7}, "mean_interband_ε2_from_800_to_2500_nm": 41}, "ground_state": {"method": "r²SCAN", "program": "dft", "energy_above_hull_meV_per_atom": 57, "magnetic_order": "none"}, "notes_on_the_results": {"notes": ["The free electrons' plasma energy is 2.82 eV (3.2 across c and 1.9 along c). The plasmon is given for light polarised across c, where the crystal conducts best. That polarisation's ε₁ first rises through zero at 2.03 eV, but with an ε₂ of 14 that is too damped to count as a plasmon. The lowest zero that is sharp, or has little loss, is the plasmon at 13.38 eV.", "For light polarised across c, the ε₂ of the transitions between bands is already over 1 at 0.3 eV, the lowest energy that is looked at, so no onset is given. A clear window, in which it stays under 1 just above the plasmon, is looked for only where the plasmon lies under 5 eV.", "At 633 nm, by axis, ε is −0.58 + 14i across c and −14 + 21i along c. Depending on the polarisation, it reflects 49% across c and 70% along c, a contrast of 21 points.", "Between 0.5 and 5 eV, a small sphere of it in water absorbs with its most prominent peak at 3.56 eV, where its cross-section for each volume is 42 μm² per μm³ and ε is −1.2 + 6.7i for the polarisation that absorbs most. By 5 eV that cross-section has risen further, to 59. The sphere's plasmon needs ε₁ near −3.5 and a small ε₂.", "From 5.21 eV to 5.75 eV, ε₁ is negative for one polarisation and positive for another, and that is the widest of several such stretches. But to count as hyperbolic it has to be larger in size than ε₂ in both, and no such range is 0.05 eV wide. Within that stretch it comes nearest at 5.48 eV, where ε is 0.75 + 6.7i across c and −1.9 + 7.0i along c."]}, "run_times": {"this_property": ["r²SCAN single point with independent-particle optics (10 atoms, 324 k-points, 162-point k-mesh for the optics, 166 bands, k·p interpolation between the k-points): 2.7 min on 4 vCPUs (AMD EPYC)."]}}